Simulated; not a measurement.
{"formula": "Sm4N2S3", "space_group": "C2/m", "property": "Seebeck coefficient against doping and temperature", "of": {"carriers": "holes"}, "method": {"name": "Boltzmann equation at a constant relaxation time, on HSE06's bands without spin–orbit coupling, as our own script fitted them to its levels and r²SCAN's", "program": "Our DFT code and BoltzTraP2 26.3.1", "known_error": "In our only tests with gaps over 1 eV in r²SCAN, on three oxides and TiCoSb, whose gaps reach 2.2 eV, it fell short of all 14 measured coefficients, typically by a third. Those tests were with spin–orbit coupling."}, "notes": ["BoltzTraP2 interpolated the bands from 423 k-points that symmetry leaves distinct, and misses further points near the edges by about 1 meV.", "Each mass is that of one parabolic band with as many holes and the same conductivity or Seebeck coefficient.", "The values without an axis are for grains of all orientations side by side. In so low a symmetry the axes are the conductivity's principal ones, which are found anew at each doping and temperature.", "While one sign of carrier conducts, the coefficient depends on how the relaxation time changes with energy, and not on its length. The second set of values has scattering in proportion to the density of states, which in doped crystals missed measurements by more, nearly always falling short, and sometimes had the wrong sign.", "The highest power factor is sought among the dopings of 10¹⁷ to 10²¹ per cm³ that give the coefficient the carriers' own sign, and leave the Fermi level within 0.5 eV of the gap.", "Doping only moves the Fermi level in the static crystal's bands, which is crude at 10²¹ per cm³. Phonon drag and polarons are left out, and whether the crystal can be so doped or so heated isn't calculated.", "The remaining notes are on the crystal's structure and ground state.", "Sm is calculated as trivalent, with its 4f electrons held in the core, so their moment and levels are left out. Its PAW file is pslibrary's, regenerated with an added f projector that was set by agreement with VASP.", "Sm's empty 4f level may really lie below the conduction band, and narrow the gap.", "The gap in r²SCAN is typically 20 to 30% too narrow, by our tests."], "caution": "Some of these results are doubtful; see the notes after them.", "structure": {"cell": {"a": 13.246, "b": 3.927, "c": 10.137, "beta": 128.82}, "sites": [["Sm", "4i", 0.2439, 0, 0.3529], ["Sm", "4i", 0.4367, 0, 0.1441], ["N", "4i", 0.3543, 0, 0.6397], ["S", "2a", 0, 0, 0], ["S", "4i", 0.1698, 0, 0.781]], "relaxed_in": "r²SCAN", "starting_structure": "a measured one from the Crystallography Open Database"}, "values": {"net_doping_per_cm3": [1e+18, 1e+19, 1e+20, 1e+21], "seebeck_coefficient_microvolt_per_K": {"300 K": [502, 307, 136, 30], "600 K": [600, 403, 214, 68], "900 K": [657, 459, 266, 104]}, "seebeck_coefficient_with_scattering_by_density_of_states_microvolt_per_K": {"300 K": [439, 246, 85, 12], "600 K": [537, 340, 157, 21], "900 K": [594, 396, 205, 39]}, "seebeck_coefficient_by_axis_microvolt_per_K": {"best conducting": {"300 K": [503, 308, 137, 29], "600 K": [601, 404, 214, 64], "900 K": [656, 458, 264, 97]}, "second": {"300 K": [504, 308, 138, 33], "600 K": [604, 407, 218, 72], "900 K": [662, 464, 270, 107]}, "third": {"300 K": [483, 288, 116, 38], "600 K": [578, 380, 194, 112], "900 K": [661, 464, 277, 173]}}, "conductivity_over_relaxation_time_1e18_per_ohm_m_s": {"300 K": [0.038, 0.38, 3.6, 26], "600 K": [0.034, 0.34, 3.3, 25], "900 K": [0.03, 0.3, 2.9, 22]}, "conductivity_over_relaxation_time_by_axis_1e18_per_ohm_m_s": {"best conducting": {"300 K": [0.082, 0.81, 7.8, 58], "600 K": [0.074, 0.74, 7.1, 54], "900 K": [0.065, 0.64, 6.2, 47]}, "second": {"300 K": [0.024, 0.24, 2.3, 18], "600 K": [0.022, 0.22, 2.1, 17], "900 K": [0.02, 0.2, 1.9, 15]}, "third": {"300 K": [0.0079, 0.078, 0.65, 3.1], "600 K": [0.0059, 0.058, 0.53, 3.4], "900 K": [0.0049, 0.048, 0.46, 3.8]}}, "fermi_level_below_the_valence_band_top_eV": {"300 K": [-0.08, -0.02, 0.06, 0.28], "600 K": [-0.23, -0.11, 0.02, 0.26], "900 K": [-0.4, -0.22, -0.03, 0.23]}, "conductivity_mass_in_electron_masses": {"300 K": [0.74, 0.75, 0.79, 1.1], "600 K": [0.83, 0.83, 0.86, 1.1], "900 K": [0.95, 0.95, 0.98, 1.3]}, "seebeck_mass_in_electron_masses": {"300 K": [1.1, 1.1, 1.1, 1.0], "600 K": [1.1, 1.1, 1.2, 1.2], "900 K": [1.2, 1.2, 1.2, 1.3]}, "highest_power_factor_over_relaxation_time_1e10_W_per_m_K2_s": {"300 K": 6.6, "600 K": 17, "900 K": 27}, "doping_at_that_power_factor_per_cm3": {"300 K": 1e+20, "600 K": 2e+20, "900 K": 4e+20}, "seebeck_coefficient_at_that_power_factor_microvolt_per_K": {"300 K": 120, "600 K": 150, "900 K": 158}, "gap_of_these_bands_eV": 2.12}, "ground_state": {"method": "r²SCAN", "program": "our DFT code", "energy_above_hull_meV_per_atom": 0, "magnetic_order_without_4f_moments": "none"}, "notes_on_the_results": {"notes": ["The bands are r²SCAN's, corrected by a fit to HSE06's own levels at 60 k-points. Near the edges the fit misses a point that is left out of it by about 2 meV, on average.", "The bands have a gap of 2.12 eV, against a gap of 1.56 eV in r²SCAN. The 4f electrons of Sm are held in the core. That leaves out their moments, which would scatter the carriers, and their levels, which may lie in the gap and trap them.", "Within 0.3 eV of their top, the valence bands have maxima at the zone-boundary point k = (1, 0, −0.5) (one valley). Here k is in the reciprocal axes of the conventional cell. Valleys with a barrier of under 15 meV between them count as one.", "These bands leave out spin–orbit coupling, which our DFT code can't give with the PAW files that we made to hold 4f in the core. It would change the coefficient wherever it splits or moves a band's edge. In VASP's r²SCAN, the bands have a gap of 1.57 eV with it, and a gap of 1.57 eV without.", "The remaining notes are on the crystal's structure and ground state.", "Learned potentials relaxed some other structures of this formula and put them higher, and DFT didn't calculate them, so one may still be lower."]}, "run_times": {"this_property": ["Our DFT code, r²SCAN single point with band energies, 3 runs (9 atoms, 48 k-points): from 9 s (bands at 19 k-points) to 15 s (bands at 55 k-points) on 4 vCPUs (AMD EPYC), summing to 34 s.", "Our DFT code, r²SCAN single point with band energies, 2 runs (9 atoms, 48 k-points): 9 s (bands at 154 k-points) and 11 s (bands at 232 k-points) on 16 vCPUs (AMD EPYC).", "Gaussian-process model of a hybrid's correction to the bands, 3 runs: 1 to 2 s each on 4 vCPUs (AMD EPYC), summing to 5 s.", "Our DFT code, HSE06 single point with band energies, 2 runs (9 atoms, 30 k-points, light settings): 2.4 min (bands at 20 k-points) and 3.7 min (bands at 28 k-points) on 16 vCPUs (AMD EPYC).", "BoltzTraP2, band interpolation and Boltzmann transport (9 atoms, 7 bands, 423 irreducible k-points): 4 s on 4 vCPUs (AMD EPYC).", "BoltzTraP2, band interpolation and search for valleys (9 atoms, 7 bands, 423 irreducible k-points): 2 s on 4 vCPUs (AMD EPYC).", "Together these used 1.8 vCPU-hours."]}}